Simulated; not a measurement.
{"subject": "A step of wet etching: the Si–Si bond of SiH₃–SiH₃, attacked in water by H₂O₂, as an oxidant, with 2 further water molecules", "context": "The cluster is a free molecule that stands for one site of silicon, with no lattice to hold it. The etchant is met in peroxide baths. Clusters and etchants are crossed systematically, so this needn't be a workable etch, and one step's rate isn't a film's etch rate.", "cluster_smiles": "[SiH3:1][SiH3:2]", "etchant_smiles": "[OH:3][OH:4]", "numbered_atoms": "1 is the centre, 2 leaves it, and 3 or an atom like it attacks, and parts from 4. Protons on N, O, S and halogens are free to move, so the names are of the starting forms.", "total_charge": 0, "method": {"search": "A learned potential (OrbMol-v2), with a correction for the solvent that we fitted to DFT, searched at random for the complexes, intermediates and saddles, with protons passing directly or by way of the other molecules. It kept only paths on which the named etchant breaks the named bond, though a water may bind the centre too, and which leave the cluster's other bonds whole. So an attack by another of the molecules, on another bond or on a capping group may be faster. Most of that search ran on a quicker network that we taught to copy the potential, which then refined the lowest. All structures are closed shells, so no path by way of radicals, or of the solid's own electrons and holes, was searched.", "structures_and_vibrations": "B3LYP-D4 in PySCF, in a C-PCM continuum of water with SMD's radii (but at least 2 Å for metals), then converged the lowest candidates, followed each saddle downhill to both its ends by relaxations in short steps, and gave the vibrations, by differences of its forces. Its basis is def2-SVP on H to F, and def2-TZVP on heavier atoms without the main groups' f functions, with diffuse functions on N, chalcogens and halogens. Every structure, vibration and energy here is from DFT or beyond. ", "energies": "Final energies are single points by PySCF, in the def2-TZVPD basis with density fitting, in SMD's continuum of water at 25 °C, with SMD18's radii for Br and I and at least 2 Å for each metal. Elements past Kr have def2's scalar-relativistic core potentials, and there is no other relativity, no spin–orbit coupling and no counterpoise correction. The second continuum is C-PCM, with 1.2 times the van der Waals radii (1.32 Å for H, and at least 2.4 Å for metals) and no surface tensions. The values in a vacuum are on the same structures. There most ions with two or more negative charges don't bind their last electrons, which only the basis holds in. CCSD(T) is a composite estimate of its basis limit in a vacuum, with ωB97M-V's solvation energy added: Hartree–Fock in quadruple zeta, MP2's correlation extrapolated from triple and quadruple zeta (both by PySCF), and Psi4's DLPNO-CCSD(T) less its local MP2 in triple zeta, with its normal cut-offs, but for a tight one on pairs and looser ones on triples. The bases are jun-cc-pV(n+d)Z for H, B to F and Al to Cl, cc-pwCVnZ for the d block, and aug-cc-pwCVnZ less its highest diffuse shell for the heavier p block, with core potentials from Cu on. The d block's outer cores and the heavier p block's d shells are correlated, and other cores are frozen. On 14 small reactions of ours, the local approximation was 0.014 eV (0.6% of their mean size) from canonical CCSD(T) on average, and at most 0.04 eV (3%), and bound every complex a little too weakly.", "charges_and_bond_orders": "Charges, Wiberg's bond orders (both in intrinsic atomic orbitals) and frontier levels are ωB97M-V's in SMD. Atoms are numbered by their lines in that point's own structure, and angles are in degrees.", "free_energies": "A free energy adds to each method's energy the zero-point and thermal terms of a rigid rotor and harmonic oscillator, with Grimme's free-rotor entropy for soft modes, at 1 mol/L. Each state is the lowest arrangement that was found for it, with no symmetry number or entropy of conformers, so values are for one bond. Changes of conformer and of hydrogen bonds, the moves of protons away from an intermediate's centre or within the reactants' and products' complexes, and a metal's uptake of water are all taken to be fast.", "barriers_and_rates": "The barrier is the largest rise in free energy along the path, from the separate reactants, their complex, or any intermediate that is reached before that rise's top. B3LYP-D4, with estimated thermal terms, judges which minima off the path are so reached. But where such a minimum seemed deep enough to raise the barrier, and its way in lay within about 30 kJ/mol of that top, ωB97M-V at 25 °C settles it for all methods. Every method's barrier is along the path that is lowest by ωB97M-V, which needn't be its own lowest. Rates are Eyring's, with no tunnelling or recrossing. The continuum is that of pure water at 25 °C at every temperature, which is a rough stand-in for a hot or concentrated bath, and its own entropy is counted in the energy. Bringing molecules together costs a gas's entropy here, so a barrier from the separate reactants probably grows too fast with temperature, by roughly 15 kJ/mol in 100 K, and these rates give no reliable activation energy."}, "known_errors": "These calculations missed their check against measurements, in every method. On 31 measured rates of molecules in water, ωB97M-V's barriers are 13 kJ/mol (17%) off on average, which is over a hundredfold in rate. It orders 49 of 53 clearly different pairs of molecules' rates rightly, but its differences are about as far off as the measured ones are large. Against 19 etch rates of Si, Ge and their compounds, each taken as one site's barrier, it's 27 kJ/mol (30%) off, and orders only 16 of 21 clear pairs rightly, so it doesn't predict selectivities. Its 22 activation energies are 30 kJ/mol (51%) too low on average. No molecule tested an oxidation, fluoride's attack on Si, or any bond of Si or Ge but Si–O, and nothing tested HfO₂, ZrO₂, a low-k film or any III–V compound but AlN. For Si–Si and Si–H bonds, ωB97M-V's barriers are 4 kJ/mol (5%) off on average against five etch rates of silicon, in baths with no oxidant. In our oxidations by peroxides, ωB97M-V is on average 14 kJ/mol (about 12% of the barrier) above CCSD(T) at 100 highest saddles whose O–O is over 1.7 Å, by up to 49, but on average level with it at 292 shorter ones. So a barrier with a long O–O is probably too high, and its choice between two mechanisms with unlike O–O lengths is unreliable. The products' complex is the lowest oxidised form that was found, which may lie further steps beyond the last saddle. In our own tests, three new searches in place of the one, with an earlier and less thorough way of following them up, moved 102 barriers by 4 kJ/mol (6%) on average, 13 of them by over 10, and by at most 26. Converging and vibrating the structures again in a triple-zeta basis on every atom moved 21 smaller cases' barriers by 1.2 kJ/mol (1.4%) on average, and by at most 4. The forces leave out the grid's response. Adding it, on a finer grid, moved 34 structures' free energies by 0.3 kJ/mol on average (0.4% of a typical barrier), and by at most 3.", "separate_reactants": {"about": "The zero of every level is the cluster alone at 1 mol/L, and the etchant together with its waters at 1 mol/L, each in the continuum. The etchant's waters are arranged as in a further search, for forms with fewer hydrogen bonds, whose softer vibrations lower the free energy. ", "cluster": {"centre": "Si1", "centre's_charge": 0.39, "centre's_neighbours": [{"atoms": "Si1–Si2", "group": "SiH₃, which leaves", "length_ang": 2.348, "bond_order": 1.01, "charge": 0.39}, {"atoms": "Si1–H3", "group": "H", "length_ang": 1.487, "bond_order": 0.96, "charge": -0.13, "angle_from_the_leaving_atom": 110}, {"atoms": "Si1–H4", "group": "H", "length_ang": 1.487, "bond_order": 0.96, "charge": -0.13, "angle_from_the_leaving_atom": 110}, {"atoms": "Si1–H5", "group": "H", "length_ang": 1.487, "bond_order": 0.96, "charge": -0.13, "angle_from_the_leaving_atom": 110}], "highest_filled_eV": -10.248, "lowest_empty_eV": 1.155}, "etchant_with_its_waters": {"molecules": "H₂O₂ + 2 H₂O", "highest_filled_eV": -10.592, "imaginary_modes_counted_as_real_per_cm": ["34i"]}}, "mechanism": "oxidation in several steps", "lowest_path_found": [{"point": "the reactants' complex", "molecules": "Si₂H₆ + H₂O₂ + 2 H₂O", "free_energy_at_25_C_kJ_per_mol": {"ωB97M-V": 35.9, "PBE0-D3(BJ)": 34.7, "r²SCAN-D4": 34.0, "LC-ωPBE-D3(BJ)": 37.8, "CCSD(T)": 38.9, "ωB97M-V in C-PCM": 40.2}, "energy_without_thermal_terms_by_ωB97M-V_kJ_per_mol": -17.1, "centre": "Si1", "centre's_charge": 0.39, "centre's_neighbours": [{"atoms": "Si1–Si2", "group": "SiH₃, which leaves", "length_ang": 2.349, "bond_order": 1.01, "charge": 0.39}, {"atoms": "Si1–H7", "group": "H", "length_ang": 1.488, "bond_order": 0.96, "charge": -0.13, "angle_from_the_leaving_atom": 110}, {"atoms": "Si1–H8", "group": "H", "length_ang": 1.485, "bond_order": 0.96, "charge": -0.13, "angle_from_the_leaving_atom": 111}, {"atoms": "Si1–H9", "group": "H", "length_ang": 1.486, "bond_order": 0.96, "charge": -0.13, "angle_from_the_leaving_atom": 110}]}, {"point": "saddle 1", "what": "Between the two ends of its descents, Si2–O3 forms.", "unstable_mode_per_cm": "42i", "that_mode_mostly_changes": ["Si2–O3"], "free_energy_at_25_C_kJ_per_mol": {"ωB97M-V": 125.2, "PBE0-D3(BJ)": 126.8, "r²SCAN-D4": 120.8, "LC-ωPBE-D3(BJ)": 132.1, "CCSD(T)": 136.6, "ωB97M-V in C-PCM": 134.3}, "energy_without_thermal_terms_by_ωB97M-V_kJ_per_mol": 73.0, "centre": "Si1", "centre's_charge": 0.37, "centre's_neighbours": [{"atoms": "Si1–Si2", "group": "SiH₃(O), which leaves", "length_ang": 2.34, "bond_order": 1.0, "charge": 0.45}, {"atoms": "Si1–H7", "group": "H", "length_ang": 1.489, "bond_order": 0.96, "charge": -0.14, "angle_from_the_leaving_atom": 111}, {"atoms": "Si1–H8", "group": "H", "length_ang": 1.494, "bond_order": 0.94, "charge": -0.15, "angle_from_the_leaving_atom": 113}, {"atoms": "Si1–H9", "group": "H", "length_ang": 1.488, "bond_order": 0.96, "charge": -0.14, "angle_from_the_leaving_atom": 112}], "other_changing_bonds": [{"atoms": "Si2–O3", "length_ang": 2.368, "bond_order": 0.14}], "other_imaginary_modes_counted_as_real_per_cm": ["47i"]}, {"point": "intermediate 1", "what": "an intermediate with the bond whole", "molecules": "Si₂H₈O₂ + 2 H₂O", "free_energy_at_25_C_kJ_per_mol": {"ωB97M-V": 119.8, "PBE0-D3(BJ)": 117.9, "r²SCAN-D4": 110.0, "LC-ωPBE-D3(BJ)": 126.4, "CCSD(T)": 131.5, "ωB97M-V in C-PCM": 128.3}, "energy_without_thermal_terms_by_ωB97M-V_kJ_per_mol": 66.3, "centre": "Si1", "centre's_charge": 0.34, "centre's_neighbours": [{"atoms": "Si1–Si2", "group": "SiH₃(O), which leaves", "length_ang": 2.351, "bond_order": 0.98, "charge": 0.52}, {"atoms": "Si1–H7", "group": "H", "length_ang": 1.492, "bond_order": 0.94, "charge": -0.16, "angle_from_the_leaving_atom": 117}, {"atoms": "Si1–H8", "group": "H", "length_ang": 1.494, "bond_order": 0.96, "charge": -0.14, "angle_from_the_leaving_atom": 110}, {"atoms": "Si1–H9", "group": "H", "length_ang": 1.494, "bond_order": 0.96, "charge": -0.15, "angle_from_the_leaving_atom": 110}], "imaginary_modes_counted_as_real_per_cm": ["76i"]}, {"point": "saddle 2", "what": "Between the two ends of its descents, Si1–O4 forms, Si1–Si2 breaks and O3–O4 breaks.", "unstable_mode_per_cm": "300i", "that_mode_mostly_changes": ["O3–O4", "Si1–O4", "Si2–O4"], "free_energy_at_25_C_kJ_per_mol": {"ωB97M-V": 124.6, "PBE0-D3(BJ)": 118.3, "r²SCAN-D4": 97.7, "LC-ωPBE-D3(BJ)": 141.1, "CCSD(T)": 132.1, "ωB97M-V in C-PCM": 128.3}, "energy_without_thermal_terms_by_ωB97M-V_kJ_per_mol": 77.2, "centre": "Si1", "centre's_charge": 0.33, "centre's_neighbours": [{"atoms": "Si1–Si2", "group": "SiH₃(O), which leaves", "length_ang": 2.404, "bond_order": 0.84, "charge": 0.6}, {"atoms": "Si1–O4", "group": "O(O)(Si)", "length_ang": 2.688, "bond_order": 0.12, "charge": -0.57, "hydrogen_bonds_accepted": 0, "angle_from_the_leaving_atom": 43}, {"atoms": "Si1–H7", "group": "H", "length_ang": 1.49, "bond_order": 0.94, "charge": -0.15, "angle_from_the_leaving_atom": 124}, {"atoms": "Si1–H8", "group": "H", "length_ang": 1.494, "bond_order": 0.95, "charge": -0.15, "angle_from_the_leaving_atom": 106}, {"atoms": "Si1–H9", "group": "H", "length_ang": 1.494, "bond_order": 0.95, "charge": -0.15, "angle_from_the_leaving_atom": 106}], "other_changing_bonds": [{"atoms": "Si2–O4", "length_ang": 1.866, "bond_order": 0.39}, {"atoms": "O3–O4", "length_ang": 1.555, "bond_order": 0.85}]}, {"point": "the products' complex", "molecules": "Si₂H₆O + 3 H₂O", "free_energy_at_25_C_kJ_per_mol": {"ωB97M-V": -471.4, "PBE0-D3(BJ)": -446.5, "r²SCAN-D4": -459.3, "LC-ωPBE-D3(BJ)": -459.9, "CCSD(T)": -478.3, "ωB97M-V in C-PCM": -471.1}, "energy_without_thermal_terms_by_ωB97M-V_kJ_per_mol": -527.7, "centre": "Si1", "centre's_charge": 1.02, "centre's_neighbours": [{"atoms": "Si1–Si2", "group": "SiH₃(O), which leaves", "length_ang": 3.113, "bond_order": 0, "charge": 1.02}, {"atoms": "Si1–O4", "group": "O(Si)", "length_ang": 1.661, "bond_order": 0.71, "charge": -1.01, "hydrogen_bonds_accepted": 1}, {"atoms": "Si1–H7", "group": "H", "length_ang": 1.482, "bond_order": 0.91, "charge": -0.17}, {"atoms": "Si1–H8", "group": "H", "length_ang": 1.478, "bond_order": 0.93, "charge": -0.16}, {"atoms": "Si1–H9", "group": "H", "length_ang": 1.482, "bond_order": 0.92, "charge": -0.17}]}], "barrier": {"at_25_C_kJ_per_mol": {"ωB97M-V": 125.2, "PBE0-D3(BJ)": 126.8, "r²SCAN-D4": 120.8, "LC-ωPBE-D3(BJ)": 141.1, "CCSD(T)": 136.6, "ωB97M-V in C-PCM": 134.3}, "range_over_the_methods_kJ_per_mol": 20.3, "that_range_as_percent_of_ωB97M-V's_barrier": 16, "by_ωB97M-V_it_runs": "from the separate reactants to saddle 1", "its_parts_by_ωB97M-V_kJ_per_mol": {"energy_in_a_vacuum": 90.3, "the_continuum": -17.2, "zero_point_energy": 5.2, "thermal_enthalpy": -1.8, "minus_T_times_entropy": 48.8}, "the_same_rise_by_the_structures'_B3LYP-D4_kJ_per_mol": 131.0}, "rates": [{"celsius": 25, "barrier_by_ωB97M-V_kJ_per_mol": 125.2, "log10_of_the_rate_per_second_with_1_mol_per_L_of_etchant": {"ωB97M-V": -9.1, "PBE0-D3(BJ)": -9.4, "r²SCAN-D4": -8.4, "LC-ωPBE-D3(BJ)": -11.9, "CCSD(T)": -11.1, "ωB97M-V in C-PCM": -10.7}, "log10_of_the_dilute_rate_constant_from_the_separate_reactants_by_ωB97M-V_L_per_mol_s": -9.1}, {"celsius": 80, "barrier_by_ωB97M-V_kJ_per_mol": 134.7, "log10_of_the_rate_per_second_with_1_mol_per_L_of_etchant": {"ωB97M-V": -7.1, "PBE0-D3(BJ)": -7.3, "r²SCAN-D4": -6.4, "LC-ωPBE-D3(BJ)": -9.4, "CCSD(T)": -8.7, "ωB97M-V in C-PCM": -8.4}}], "another_path": {"mechanism": "oxidation in several steps", "points": ["the reactants' complex", {"point": "saddle 3", "what": "Between the two ends of its descents, Si1–O4 forms.", "unstable_mode_per_cm": "44i", "that_mode_mostly_changes": ["Si1–O4"], "free_energy_at_25_C_kJ_per_mol": {"ωB97M-V": 127.2, "PBE0-D3(BJ)": 128.8, "r²SCAN-D4": 122.6, "LC-ωPBE-D3(BJ)": 134.1, "CCSD(T)": 138.6, "ωB97M-V in C-PCM": 136.2}, "energy_without_thermal_terms_by_ωB97M-V_kJ_per_mol": 72.8, "centre": "Si1", "centre's_charge": 0.45, "centre's_neighbours": [{"atoms": "Si1–Si2", "group": "SiH₃, which leaves", "length_ang": 2.341, "bond_order": 1.0, "charge": 0.37}, {"atoms": "Si1–O4", "group": "O(O)", "length_ang": 2.353, "bond_order": 0.15, "charge": -0.63, "hydrogen_bonds_accepted": 0, "angle_from_the_leaving_atom": 79}, {"atoms": "Si1–H7", "group": "H", "length_ang": 1.488, "bond_order": 0.94, "charge": -0.15, "angle_from_the_leaving_atom": 115}, {"atoms": "Si1–H8", "group": "H", "length_ang": 1.519, "bond_order": 0.87, "charge": -0.22, "angle_from_the_leaving_atom": 103}, {"atoms": "Si1–H9", "group": "H", "length_ang": 1.486, "bond_order": 0.94, "charge": -0.15, "angle_from_the_leaving_atom": 116}]}, {"point": "intermediate 2", "what": "an adduct", "molecules": "Si₂H₈O₂ + 2 H₂O", "free_energy_at_25_C_kJ_per_mol": {"ωB97M-V": 120.5, "PBE0-D3(BJ)": 118.0, "r²SCAN-D4": 106.8, "LC-ωPBE-D3(BJ)": 129.6, "CCSD(T)": 130.7, "ωB97M-V in C-PCM": 126.2}, "energy_without_thermal_terms_by_ωB97M-V_kJ_per_mol": 69.9, "centre": "Si1", "centre's_charge": 0.54, "centre's_neighbours": [{"atoms": "Si1–Si2", "group": "SiH₃, which leaves", "length_ang": 2.371, "bond_order": 0.92, "charge": 0.33}, {"atoms": "Si1–O3", "group": "O(O)", "length_ang": 1.953, "bond_order": 0.32, "charge": -0.58, "hydrogen_bonds_accepted": 0, "angle_from_the_leaving_atom": 82}, {"atoms": "Si1–H7", "group": "H", "length_ang": 1.558, "bond_order": 0.78, "charge": -0.28, "angle_from_the_leaving_atom": 89}, {"atoms": "Si1–H8", "group": "H", "length_ang": 1.495, "bond_order": 0.92, "charge": -0.18, "angle_from_the_leaving_atom": 122}, {"atoms": "Si1–H9", "group": "H", "length_ang": 1.495, "bond_order": 0.92, "charge": -0.18, "angle_from_the_leaving_atom": 122}], "imaginary_modes_counted_as_real_per_cm": ["108i"]}, {"point": "saddle 4", "what": "Between the two ends of its descents, Si2–O3 forms, Si1–Si2 breaks and O3–O4 breaks.", "unstable_mode_per_cm": "305i", "that_mode_mostly_changes": ["O3–O4", "Si2–O3", "Si1–O3"], "free_energy_at_25_C_kJ_per_mol": {"ωB97M-V": 126.5, "PBE0-D3(BJ)": 120.2, "r²SCAN-D4": 99.5, "LC-ωPBE-D3(BJ)": 143.2, "CCSD(T)": 134.0, "ωB97M-V in C-PCM": 130.2}, "energy_without_thermal_terms_by_ωB97M-V_kJ_per_mol": 77.2, "centre": "Si1", "centre's_charge": 0.6, "centre's_neighbours": [{"atoms": "Si1–Si2", "group": "SiH₃, which leaves", "length_ang": 2.404, "bond_order": 0.84, "charge": 0.33}, {"atoms": "Si1–O3", "group": "O(O)", "length_ang": 1.864, "bond_order": 0.39, "charge": -0.57, "hydrogen_bonds_accepted": 0, "angle_from_the_leaving_atom": 77}, {"atoms": "Si1–H7", "group": "H", "length_ang": 1.554, "bond_order": 0.78, "charge": -0.27, "angle_from_the_leaving_atom": 87}, {"atoms": "Si1–H8", "group": "H", "length_ang": 1.496, "bond_order": 0.91, "charge": -0.19, "angle_from_the_leaving_atom": 123}, {"atoms": "Si1–H9", "group": "H", "length_ang": 1.496, "bond_order": 0.91, "charge": -0.19, "angle_from_the_leaving_atom": 123}], "other_changing_bonds": [{"atoms": "Si2–O3", "length_ang": 2.687, "bond_order": 0.12}, {"atoms": "O3–O4", "length_ang": 1.556, "bond_order": 0.84}]}, "the products' complex"], "barrier_at_25_C_kJ_per_mol": {"ωB97M-V": 127.2, "PBE0-D3(BJ)": 128.8, "r²SCAN-D4": 122.6, "LC-ωPBE-D3(BJ)": 143.2, "CCSD(T)": 138.6, "ωB97M-V in C-PCM": 136.2}}, "net_reaction": {"about": "That bond's reaction with the neutral reagent, between separate molecules in the continuum with no explicit water, each at 1 mol/L but for water, which is pure. The path's own products may differ from these, as by taking up water. Against eight measured equilibria, ωB97M-V's net reactions are 28 kJ/mol (109%) too favourable for the four in which HF replaces a borate's OH, and 6 (47%) off on average for the rest.", "smiles": "OO + [SiH3][SiH3] >> O + [SiH3]O[SiH3]", "free_energy_at_25_C_kJ_per_mol": {"ωB97M-V": -502.7, "PBE0-D3(BJ)": -475.6, "r²SCAN-D4": -489.2, "LC-ωPBE-D3(BJ)": -490.9, "CCSD(T)": -512.1, "ωB97M-V in C-PCM": -504.9}, "energy_without_thermal_terms_by_ωB97M-V_kJ_per_mol": -517.6}, "other_saddles_or_held_points": {"about": "These are the structures' own B3LYP-D4 energies, with no thermal terms, above the reactants' complex. None is on the paths above.", "list": [{"between": ["the reactants' complex", "the products' complex"], "is_a_saddle": true, "energy_kJ_per_mol": 97.5, "changing_bonds_ang": ["Si–Si 2.43", "Si–O 2.63", "Si–O 1.82", "O–O 1.62", "O–H 1.33", "O–H 1.11", "O–H 1.03", "O–H 1.56"]}]}, "starts_in_the_search": 8184, "doubts": ["Some of these results are doubtful; see the notes after them."], "series": ["Si–SiH₃, with H or SiH₃ on the centre, in which what changes is the number of SiH₃ groups on the centre", "Si–SiH₃, with H or OH on the centre, in which what changes is the number of OH groups on the centre", "Si–SiH₃, with H or F on the centre, in which what changes is the number of F groups on the centre", "MH₃–M′H₃, in which what changes is the elements M and M′", "Si–SiH₃, with H or NH₂ on the centre, in which what changes is the number of NH₂ groups on the centre", "SiH₃–SiH₃ with each etchant"], "structures_ang": {"the separate cluster": ["Si 0.959 0.636 -0.232", "Si -0.959 -0.636 0.233", "H 0.786 1.385 -1.506", "H 1.211 1.614 0.860", "H 2.148 -0.247 -0.360", "H -1.225 -1.594 -0.873", "H -0.777 -1.407 1.492", "H -2.143 0.249 0.387"], "the reactants' complex": ["Si -0.369 1.030 2.562", "Si -1.077 -1.014 1.649", "O -0.918 0.849 -1.992", "O -0.186 1.588 -0.997", "O 0.833 -1.182 -2.932", "O 1.959 -0.023 -0.702", "H -0.088 0.860 4.013", "H 0.870 1.513 1.902", "H -1.428 2.062 2.409", "H -2.077 -1.657 2.542", "H 0.077 -1.939 1.491", "H -1.706 -0.818 0.316", "H -1.587 0.374 -1.465", "H 0.604 1.001 -0.823", "H 1.246 -0.948 -3.777", "H 0.158 -0.487 -2.777", "H 1.956 -0.623 0.060", "H 1.731 -0.586 -1.479"], "saddle 1": ["Si -1.823 1.485 0.877", "Si 0.032 2.367 -0.246", "O 0.162 0.093 -0.893", "O 0.748 -0.756 0.150", "O 2.810 -1.831 -0.909", "O -1.017 -2.531 0.657", "H -2.834 0.979 -0.092", "H -2.521 2.490 1.734", "H -1.452 0.353 1.769", "H -0.053 3.856 0.036", "H -0.056 2.356 -1.731", "H 1.364 2.043 0.327", "H 3.547 -1.199 -0.939", "H 1.574 -1.196 -0.278", "H 0.050 -1.488 0.344", "H 2.648 -2.069 -1.837", "H -1.459 -2.840 -0.151", "H -1.721 -2.113 1.181"], "intermediate 1": ["Si -1.757 1.760 0.633", "Si 0.147 1.929 -0.736", "O 0.296 -0.061 -0.964", "O 0.592 -0.730 0.304", "O 2.809 -1.898 -0.046", "O -1.260 -2.417 0.632", "H -2.182 0.391 1.048", "H -2.929 2.371 -0.062", "H -1.570 2.549 1.887", "H 0.051 3.478 -0.766", "H 0.016 1.752 -2.220", "H 1.478 1.882 -0.059", "H 2.919 -2.182 -0.969", "H 1.501 -1.213 0.157", "H -0.158 -1.442 0.427", "H 3.552 -1.294 0.121", "H -1.421 -2.953 -0.163", "H -2.085 -1.922 0.775"], "saddle 2": ["Si 0.633 0.426 -2.724", "Si 1.871 0.210 -0.675", "O -0.109 0.032 1.433", "O 0.095 0.181 -0.102", "O -1.046 -2.334 1.648", "O -1.919 1.776 1.864", "H -0.854 0.437 -2.810", "H 1.100 -0.683 -3.609", "H 1.103 1.693 -3.362", "H 2.181 -1.115 -0.051", "H 3.156 0.278 -1.545", "H 2.220 1.371 0.201", "H -0.861 0.711 1.628", "H -2.198 1.814 2.793", "H -0.370 -2.988 1.408", "H -0.501 -0.918 1.521", "H -2.731 1.590 1.364", "H -1.772 -2.484 1.019"], "the products' complex": ["Si 2.271 0.436 0.135", "Si 0.068 -0.431 -1.887", "O -0.823 2.391 0.827", "O 0.998 -0.413 -0.512", "O -2.349 0.106 1.189", "O -0.412 -1.831 1.534", "H 3.538 -0.239 -0.234", "H 2.107 0.439 1.604", "H 2.269 1.818 -0.398", "H 0.887 -0.888 -3.036", "H -1.048 -1.370 -1.649", "H -0.446 0.933 -2.151", "H -0.639 2.475 -0.120", "H -1.363 1.569 0.905", "H -2.854 -0.122 0.393", "H -1.721 -0.645 1.315", "H -0.653 -2.729 1.262", "H 0.171 -1.500 0.822"], "saddle 3": ["Si -0.621 1.179 1.958", "Si 0.114 -1.018 2.295", "O -0.350 -0.021 -1.006", "O 0.474 0.766 -0.084", "O -0.635 1.439 -3.084", "O 1.043 -2.085 -1.563", "H 0.452 2.205 1.862", "H -1.249 1.550 3.290", "H -1.778 1.357 1.043", "H -0.344 -1.599 3.592", "H 1.603 -1.078 2.306", "H -0.361 -1.939 1.227", "H -0.461 0.562 -1.848", "H 0.214 -0.847 -1.254", "H 0.180 1.924 -3.293", "H -1.306 2.127 -2.939", "H 1.051 -2.665 -0.784", "H 1.975 -1.860 -1.718"], "intermediate 2": ["Si 0.561 1.854 0.271", "Si -0.713 2.378 -1.658", "O -0.099 0.055 -0.105", "O 0.397 -0.934 0.880", "O 1.564 -2.708 -0.499", "O -1.730 -1.835 1.914", "H 0.968 3.354 0.385", "H 1.963 1.342 0.179", "H -0.054 1.779 1.632", "H -1.460 1.318 -2.395", "H -1.716 3.419 -1.281", "H 0.196 3.025 -2.651", "H -0.462 -1.342 1.300", "H 0.871 -1.662 0.310", "H 2.474 -2.440 -0.715", "H 1.129 -2.833 -1.359", "H -2.324 -2.217 1.246", "H -1.566 -2.553 2.547"], "saddle 4": ["Si 0.653 1.867 0.323", "Si -0.742 2.216 -1.603", "O -0.057 0.173 0.003", "O 0.414 -0.940 0.983", "O 1.557 -2.622 -0.563", "O -1.816 -1.849 1.824", "H 1.000 3.379 0.232", "H 2.066 1.383 0.229", "H 0.136 1.913 1.726", "H -1.565 1.155 -2.251", "H -1.683 3.318 -1.239", "H 0.152 2.765 -2.666", "H -0.476 -1.345 1.313", "H 0.868 -1.621 0.357", "H 2.467 -2.345 -0.761", "H 1.117 -2.667 -1.428", "H -2.378 -2.170 1.100", "H -1.713 -2.610 2.420"]}, "notes_on_the_results": {"doubts": ["For intermediate 2: a further imaginary mode of 108i cm⁻¹ remained, though it was pushed along that mode and relaxed again."]}, "run_times": ["search by a learned potential (OrbMol-v2) plus a model of solvation, 2 runs (10 to 18 atoms): 209 to 1,139 s each on 16 vCPUs (AMD EPYC).", "convergence of saddles, with the descents to their ends, by B3LYP-D4 in C-PCM water, in PySCF, 5 runs (18 atoms): 352 to 780 s each on 4 vCPUs (AMD EPYC, Intel Xeon).", "relaxation of the lowest candidates by B3LYP-D4 in C-PCM water, in PySCF, 12 runs (3 to 18 atoms): 16 to 398 s each on 4 vCPUs (AMD EPYC, Intel Xeon).", "vibrations by B3LYP-D4 in C-PCM water, in PySCF, 8 runs (18 atoms): 128 to 397 s each on 16 vCPUs (AMD EPYC).", "def2-TZVPD single points in PySCF, in four functionals in SMD water, and in ωB97M-V also in C-PCM and a vacuum, 14 runs (3 to 18 atoms): 18 to 741 s each on 4 vCPUs (AMD EPYC, Intel Xeon).", "search by a learned potential (OrbMol-v2) plus a model of solvation, 4 runs (3 to 9 atoms): 10 to 188 s each on 4 vCPUs (AMD EPYC, Intel Xeon).", "vibrations by B3LYP-D4 in C-PCM water, in PySCF, 5 runs (3 to 10 atoms): 7 to 85 s each on 4 vCPUs (AMD EPYC)."]}